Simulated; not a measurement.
{"formula": "V2O3F", "space_group": "Imma", "property": "orbital make-up of the electronic states", "method": {"name": "r²SCAN+U (U = 1 eV on V), with Löwdin's projections of the states", "program": "our DFT code", "known_error": "In our tests on eleven compounds of Cr to Ni, VASP's U, which acts on other orbitals than our DFT code's, gave the d states 1 to 9 points more of the valence edge, in one made the lowest empty state another band's, and moved the d states' centre up by up to 0.4 eV and the anion's p down by up to 0.6 in the five where those were compared, while another choice of orbitals often changes a share by 10 to 60% of itself."}, "notes": ["Our DFT code projects the states on free atoms' orbitals, made orthogonal by Löwdin's method, and our own script averages over energy, so counts and shares are approximate.", "A shell's centre is the mean energy of the middle 80% of its filled states, over all its element's atoms, and its marks are the means around their 10% and 90% points. Its count includes its share of the bonds, so a formally empty shell has one too.", "What a shell has below the lowest energy that is counted, as in the 2s bands of N, O and F, is left out, so its count can be short.", "Energies are from the valence-band top, and states are counted down to −12 eV. A shell may have gaps between its marks, so its centre is a mean and needn't be a level. Weight in a distant band can pull a mark far out, and the centre too.", "The U lowers the filled states of the shell that it acts on and raises the empty ones, so these figures depend on its size.", "The shares of the highest filled and the lowest empty state are means over any states that are degenerate with them. Those within 0.3 eV can differ, since a flatter band nearby can outweigh that state.", "The rest of the states lies in shells that aren't named, such as most elements' outer s, or in no orbital, as between the atoms. Most metals' empty p shells aren't projected on, so their neighbours' counts and shares take in part of that weight.", "The remaining notes are on the crystal's structure and ground state.", "In our tests on oxides, the gap in r²SCAN with a U missed measured ones by 0.5 eV on average, and was about as often too wide as too narrow.", "r²SCAN+U can choose the wrong magnetic order, or give one to a crystal that really has none."], "caution": "The crystal's structure or ground state is in some doubt; see the notes after the results.", "values": {"filled_shells": {"V 3d": {"electrons_per_atom": 3.0, "centre_eV": -3.12, "lower_mark_eV": -6.5, "upper_mark_eV": -0.3}, "O 2p": {"electrons_per_atom": 4.9, "centre_eV": -4.32, "lower_mark_eV": -6.4, "upper_mark_eV": -2.5}, "F 2p": {"electrons_per_atom": 5.6, "centre_eV": -5.99, "lower_mark_eV": -7.1, "upper_mark_eV": -4.2}}, "shares_within_0.3_eV_of_the_valence_band_top_percent": {"V 3d": 78, "O 2p": 17, "F 2p": 3, "the rest": 2}, "shares_within_0.3_eV_of_the_conduction_band_bottom_percent": {"V 3d": 89, "O 2p": 8, "the rest": 2}, "shares_of_the_highest_filled_state_percent": {"V 3d": 71, "O 2p": 23, "F 2p": 4, "the rest": 1}, "shares_of_the_lowest_empty_state_percent": {"V 3d": 96, "O 2p": 2, "the rest": 2}, "other_spins_edge_below_the_valence_band_top_eV": 1.92, "other_spins_edge_above_the_conduction_band_bottom_eV": 1.23, "top_and_bottom_have_opposite_spins": false}, "structure": {"cell": {"a": 5.929, "b": 6.29, "c": 6.759}, "sites": [["V", "4c", 0.25, 0.25, 0.25], ["V", "4e", 0, 0.25, 0.7044], ["O", "4e", 0, 0.25, 0.4443], ["O", "8g", 0.25, 0.5566, 0.25], ["F", "4e", 0, 0.25, 0.0477]], "relaxed_in": "r²SCAN+U (U = 1 eV on V)", "starting_structure": "a calculated one from the Materials Project"}, "ground_state": {"method": "r²SCAN+U", "program": "our DFT code", "energy_above_hull_meV_per_atom": 0, "magnetic_order": "ferromagnetic"}, "notes_on_the_results": {"notes": ["The remaining notes are on the crystal's structure and ground state.", "The gap depends on the magnetic order: on the k-points of the final runs in r²SCAN+U, an order with opposed spins at +1.6 meV per V has a gap about 0.8 eV wider than the given order's.", "The electrons with a U may settle in several states, and this is the lowest that a search found in this cell."]}, "run_times": {"this_property": ["Our DFT code, r²SCAN+U single point with density of states (12 atoms, 7×7×7 k-mesh, 13×13×13 k-mesh for the density of states, spin-polarised): 46 s on 16 vCPUs (AMD EPYC)."]}}